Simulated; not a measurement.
{"formula": "RbKIn2Pb2", "space_group": "P4mm", "property": "orbital make-up of the electronic states", "method": {"name": "r²SCAN, with Löwdin's projections of the states", "program": "our DFT code", "known_error": "In our tests on 61 crystals, our DFT code and VASP agreed within 0.05 eV on a centre and 1 point on a share nine times in ten, but another choice of orbitals often changes a share by 10 to 60% of itself, and typically moves a centre by 0.1 eV, or by 0.3 for an early metal's d and 0.7 for a metal's p."}, "notes": ["Our DFT code projects the states on free atoms' orbitals, made orthogonal by Löwdin's method, and our own script averages over energy, so counts and shares are approximate.", "A shell's centre is the mean energy of the middle 80% of its filled states, over all its element's atoms, and its marks are the means around their 10% and 90% points. Its count includes its share of the bonds, so a formally empty shell has one too.", "Energies are from the Fermi level, and states are counted down to −17 eV. A shell may have gaps between its marks, so its centre is a mean and needn't be a level. Weight in a distant band can pull a mark far out, and the centre too.", "Densities of states are of both spins, and are converged to about 5%, except beside narrow peaks and in dips. Those at the Fermi level are averaged over about 0.1 eV, so beside a steep edge they take in its tail.", "The empty d shells of Rb and K aren't projected on, though those of Ca, Sr and Ba are. So the other atoms' figures take in part of that weight, and can read up to about a fifth higher than they would beside one of those three.", "The rest of the states lies in shells that aren't named, such as most elements' outer s, or in no orbital, as between the atoms. Most metals' empty p shells aren't projected on, so their neighbours' counts and shares take in part of that weight.", "These states are calculated without spin–orbit coupling, which would split In 5p, Pb 6p and Rb 4p."], "structure": {"cell": {"a": 4.975, "c": 8.831}, "sites": [["Rb", "1a", 0, 0, 0], ["K", "1b", 0.5, 0.5, 0.3332], ["In", "2c", 0.5, 0, 0.6575], ["Pb", "1a", 0, 0, 0.4443], ["Pb", "1b", 0.5, 0.5, 0.8694]], "relaxed_in": "r²SCAN", "starting_structure": "a calculated one from the Open Quantum Materials Database"}, "values": {"filled_shells": {"Rb 4p": {"electrons_per_atom": 6.0, "centre_eV": -12.64, "lower_mark_eV": -12.7, "upper_mark_eV": -12.6}, "K 3p": {"electrons_per_atom": 6.0, "centre_eV": -15.54, "lower_mark_eV": -15.6, "upper_mark_eV": -15.5}, "In 5s": {"electrons_per_atom": 1.2, "centre_eV": -5.08, "lower_mark_eV": -8.7, "upper_mark_eV": -2.2}, "In 5p": {"electrons_per_atom": 1.8, "centre_eV": -3.16, "lower_mark_eV": -9.0, "upper_mark_eV": -0.8}, "Pb 6s": {"electrons_per_atom": 1.6, "centre_eV": -8.36, "lower_mark_eV": -9.7, "upper_mark_eV": -4.5}, "Pb 6p": {"electrons_per_atom": 2.9, "centre_eV": -1.97, "lower_mark_eV": -5.2, "upper_mark_eV": -0.6}}, "states_at_the_fermi_level_per_eV_per_atom": 0.21, "mean_states_per_eV_per_atom_in_ranges_from_the_fermi_level": {"−1.5 to 0 eV": 0.51, "−0.3 to 0 eV": 0.16, "0 to 0.3 eV": 0.29, "0 to 1.5 eV": 0.35}, "shares_at_the_fermi_level_percent": {"Pb 6p": 60, "In 5p": 20, "In 5s": 12, "Pb 6s": 2, "the rest": 7}, "states_at_the_fermi_level_per_eV_per_atom_of_its_element": {"In 5s": 0.074, "In 5p": 0.12, "Pb 6s": 0.012, "Pb 6p": 0.37}}, "ground_state": {"method": "r²SCAN", "program": "our DFT code", "energy_above_hull_meV_per_atom": 2, "magnetic_order": "none"}, "notes_on_the_results": {"notes": ["Within 1.5 eV of the Fermi level the density of states, per eV and atom and averaged over about 0.1 eV, is highest (0.83) at −1.35 eV. It stays above half of that from −2.03 to −0.58 eV, which reaches beyond those 1.5 eV. Within 1.5 eV of the Fermi level it is lowest (0.12) at −0.10 eV.", "The remaining notes are on the crystal's structure and ground state.", "Spin–orbit coupling takes the ground state's density of states at the Fermi level from 0.21 to 0.07 per eV per atom."]}, "run_times": {"this_property": ["Our DFT code, r²SCAN single point with density of states (6 atoms, 196 k-points, 1,352-point k-mesh for the density of states): 77 s on 4 vCPUs (Intel Xeon)."]}}